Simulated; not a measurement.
{"material": "amorphous SiO₂/largely crystalline HfO₂ with an oxide layer of 75% Sc and 25% Y", "family": "dipole layers between amorphous silica and largely crystalline hafnia", "design": {"dopant": "Y", "codopant": "Sc", "share": 75}, "added_cations_1e14_per_cm2": {"Sc": 5.44, "Y": 1.81}, "method": "Learned potentials made this structure. NEP89 quenched the two films, and PET-MAD relaxed them, and then, with every mass set to 25 u, melted the middle of the stack at 5000 K, held it at 3200 K for 4.5 ps, cooled it to 1400 K in 9 ps and then to 100 K, and relaxed it. r²SCAN at 500 eV (PAW, Γ point, dipole correction) then relaxed it for up to 12 steps, towards 0.12 eV/Å. Atoms tagged 0 stayed where the potentials put them, and those tagged 2 moved as one body. The undoped stacks' and crystalline oxides' values were calculated beforehand in the DFT code, with the same PAW files. A threshold shift is the vacuum step of a blank, which is the same stack with a layer of HfO₂, less this stack's.", "check_against_measurements": "This method missed its check: for six elements, differences between mean shifts were 0.32 V off, where 0.25 was allowed and predicting no change gives 0.44. That supports a large change's direction, and not its size. The other quantities are unchecked. Measured with Sc alone, in other stacks: −0.05 V for a whole film of its oxide, with fixed charge taken out (Adachi et al., ECS Transactions 11(4), 157, 2007). Measured with Y alone, in other stacks: −0.14 V for 0.1 nm of its oxide, and −0.22 V for 0.7 nm (Zheng et al., IEEE Transactions on Electron Devices, 2022).", "limits": "There is no silicon channel, gate metal or fixed charge, and the layer was put at the interface by hand. The potentials have no explicit long-range electrostatics. PET-MAD's energies favour large dipoles more than r²SCAN's do, so it probably exaggerates differences between layers. The slab's free faces can set its gap. The melt's height is fixed by an assumed volume for each oxide, which the added thickness mostly repeats.", "note": "This is one small glass. Its step scatters from glass to glass by 0.6 to 1.2 V, depending on the layer, so only the mean of many is a prediction. A state's shares are as the DFT code divides it among the atoms, and another division would give other shares.", "zero_of_the_shifts": "The blank only adds HfO₂ to HfO₂, which should shift nothing, yet its vacuum step lies 0.26 ± 0.05 V from that of the stack with no layer, for an unknown cause. So the zero of these shifts is unsure by about that much, and those from the blank were mostly more negative than the measured ones. This layer's mean shift is negative from the blank and positive from the stack with no layer, so the calculation doesn't show which way it moves a threshold.", "threshold_shift_of_all_cells_V": {"mean": -0.136, "standard_error": 0.066, "cells": 128, "mean_from_the_stack_with_no_layer": 0.129}, "r2SCAN": {"vacuum_step_hafnia_less_silica_eV": -2.507, "slab_gap_eV": 3.232, "highest_filled_state_shares": {"O": 0.94, "Si": 0.06, "Hf": 0.0, "Sc": 0.0, "Y": 0.0}, "lowest_empty_state_shares": {"O": 0.4, "Si": 0.0, "Hf": 0.59, "Sc": 0.0, "Y": 0.01}, "threshold_shift_V": 0.863, "largest_force_left_eV_per_angstrom": 0.082, "dopants": {"Sc": {"effective_coordination_number": 4.9, "oxygen_bond_angstrom": 2.071, "share_of_its_oxygens_on_Si": 0.32, "share_of_its_oxygens_on_Hf": 0.72}, "Y": {"effective_coordination_number": 4.75, "oxygen_bond_angstrom": 2.212, "share_of_its_oxygens_on_Si": 0.3, "share_of_its_oxygens_on_Hf": 0.7}}, "Si_O_Si_bridges": 43, "oxygens_on_one_Si": 10, "O_O_bonds": 0}, "structure_from_the_learned_potentials": {"cell_angstrom": [10.5, 10.5, 29.0], "elements": "O Si Si O O Si Si O O Si O O Si O O O O O Si O O O O O O O O O Si O O Si O O O Si Si O O O Si O O O Si O O Si O O Si Si Si O Si O O O O Si O O Si Si Si O Si Si O O O O O O Hf O Hf Hf O O O O Hf Hf O Hf O O O O O O Hf Hf O O Hf Hf O O Hf O O Hf Hf O O O O Hf Hf O O Hf O O Hf O O O O O Hf O O Hf O Hf O Hf O O O O Hf O O O Hf O O O O Hf Sc O Sc Sc O O O O O O O O O O Sc Sc Sc Y O Y", "tags": "01110100000101101000111101010101000000001111011110100011100101011101100111221122212122111222121122112212222111121121112212121211122222121122112111111111111111111111", "positions_angstrom": [[0.079, 10.281, 7.79], [9.688, 1.014, 11.622], [6.251, 2.106, 14.377], [2.172, 1.171, 10.594], [1.404, 2.57, 7.586], [6.652, 3.987, 8.938], [5.028, 10.358, 7.155], [2.867, 2.865, 5.476], [10.083, 4.404, 7.81], [9.795, 4.608, 6.199], [2.537, 8.238, 8.559], [9.507, 2.367, 12.419], [1.362, 2.436, 5.965], [0.868, 9.382, 10.023], [6.066, 2.821, 12.926], [9.0, 10.304, 5.631], [7.727, 7.916, 11.9], [5.268, 10.115, 8.734], [1.043, 3.939, 8.386], [8.203, 4.44, 5.847], [8.554, 9.337, 9.632], [5.503, 5.192, 11.742], [0.611, 0.277, 12.261], [3.502, 9.659, 10.824], [4.459, 1.349, 6.851], [1.954, 3.03, 12.513], [0.972, 0.906, 5.575], [5.096, 7.685, 10.282], [0.024, 10.211, 6.153], [1.457, 3.593, 9.939], [4.045, 9.175, 6.622], [5.464, 3.544, 11.565], [6.815, 3.069, 7.63], [0.403, 8.743, 5.632], [2.076, 5.134, 7.992], [9.358, 0.05, 8.843], [3.682, 5.298, 8.213], [0.218, 3.483, 5.438], [10.279, 6.094, 5.749], [7.656, 1.917, 5.512], [4.569, 6.292, 10.931], [1.769, 8.716, 12.322], [8.874, 4.013, 16.357], [4.021, 3.001, 11.072], [0.621, 7.326, 6.372], [3.91, 5.384, 9.777], [10.366, 5.957, 17.321], [4.946, 9.335, 10.177], [8.512, 10.463, 11.983], [2.228, 7.192, 6.161], [1.902, 10.117, 11.097], [4.264, 2.882, 6.322], [7.805, 0.562, 6.376], [8.265, 0.832, 7.922], [0.319, 6.219, 14.358], [6.451, 3.148, 10.293], [6.669, 5.503, 8.89], [6.435, 10.212, 6.372], [4.238, 3.925, 7.58], [1.826, 7.113, 11.872], [4.31, 6.599, 7.46], [1.215, 6.887, 10.384], [3.308, 7.849, 7.17], [2.392, 2.72, 11.007], [1.097, 7.985, 9.203], [9.794, 1.121, 10.002], [7.058, 3.302, 6.06], [7.754, 9.313, 11.102], [3.36, 6.638, 11.98], [5.545, 3.432, 5.443], [0.199, 7.421, 7.956], [4.037, 7.915, 15.594], [9.621, 7.781, 19.773], [6.205, 3.047, 15.717], [4.174, 3.962, 22.036], [0.293, 3.965, 23.511], [4.832, 9.748, 15.563], [4.895, 9.204, 19.141], [5.59, 5.717, 21.553], [3.06, 5.712, 21.748], [2.734, 0.461, 23.559], [2.588, 10.055, 15.765], [6.838, 2.211, 23.137], [10.266, 5.792, 19.286], [8.312, 5.712, 21.748], [6.839, 9.21, 23.137], [5.456, 9.946, 17.369], [1.734, 2.423, 15.833], [8.063, 5.834, 18.661], [7.984, 7.46, 23.56], [5.543, 3.965, 23.508], [5.587, 2.215, 21.551], [3.048, 5.603, 18.967], [1.589, 9.21, 23.138], [6.599, 9.197, 14.739], [9.63, 3.911, 19.933], [1.589, 5.711, 23.139], [4.176, 7.462, 22.038], [9.224, 8.818, 14.069], [3.986, 2.364, 17.618], [1.589, 2.211, 23.136], [0.293, 0.465, 23.51], [10.13, 2.177, 17.496], [9.426, 3.962, 22.036], [9.425, 7.464, 22.037], [0.292, 7.466, 23.513], [0.338, 2.216, 21.553], [4.914, 1.148, 14.639], [3.119, 8.877, 18.31], [2.223, 8.044, 16.624], [8.363, 9.958, 15.462], [3.061, 9.211, 21.748], [8.224, 0.323, 17.342], [0.081, 2.094, 19.45], [7.984, 0.461, 23.559], [1.42, 4.289, 18.736], [7.854, 2.399, 16.87], [4.215, 4.067, 19.931], [2.734, 7.459, 23.561], [3.06, 2.214, 21.747], [6.8, 8.266, 19.182], [8.311, 9.212, 21.748], [1.175, 0.687, 16.792], [2.735, 3.961, 23.562], [2.819, 6.178, 17.096], [9.425, 0.463, 22.035], [4.45, 0.488, 19.911], [5.015, 2.352, 19.213], [7.65, 1.333, 14.818], [4.174, 0.463, 22.036], [5.542, 0.466, 23.509], [0.34, 5.716, 21.554], [8.311, 2.213, 21.747], [5.542, 7.465, 23.512], [8.559, 9.134, 18.563], [0.339, 9.215, 21.552], [10.358, 0.386, 15.202], [9.211, 6.281, 14.539], [6.84, 5.711, 23.138], [5.59, 9.215, 21.554], [4.411, 7.29, 19.936], [6.826, 2.642, 18.52], [7.985, 3.961, 23.561], [6.336, 6.243, 19.497], [4.817, 5.991, 15.984], [6.221, 9.87, 11.018], [0.491, 4.082, 16.811], [7.67, 7.454, 13.807], [0.755, 4.759, 14.902], [1.036, 7.572, 15.01], [8.486, 8.294, 16.809], [5.207, 5.696, 18.039], [6.717, 6.37, 15.374], [0.58, 9.233, 17.49], [1.572, 0.916, 18.827], [3.967, 4.524, 15.141], [1.591, 6.886, 19.471], [9.565, 0.359, 19.832], [0.549, 9.406, 13.906], [3.818, 2.76, 15.724], [8.38, 6.028, 16.516], [0.486, 2.763, 13.865], [0.802, 6.307, 12.816], [1.28, 9.138, 19.559]]}, "structure_after_r2SCAN": {"cell_angstrom": [10.5, 10.5, 29.0], "elements": "O Si Si O O Si Si O O Si O O Si O O O O O Si O O O O O O O O O Si O O Si O O O Si Si O O O Si O O O Si O O Si O O Si Si Si O Si O O O O Si O O Si Si Si O Si Si O O O O O O Hf O Hf Hf O O O O Hf Hf O Hf O O O O O O Hf Hf O O Hf Hf O O Hf O O Hf Hf O O O O Hf Hf O O Hf O O Hf O O O O O Hf O O Hf O Hf O Hf O O O O Hf O O O Hf O O O O Hf Sc O Sc Sc O O O O O O O O O O Sc Sc Sc Y O Y", "tags": "01110100000101101000111101010101000000001111011110100011100101011101100111221122212122111222121122112212222111121121112212121211122222121122112111111111111111111111", "positions_angstrom": [[0.079, 10.281, 7.79], [9.66, 1.097, 11.57], [6.145, 2.356, 14.304], [2.192, 1.229, 10.602], [1.404, 2.57, 7.586], [6.689, 4.066, 8.879], [5.028, 10.358, 7.155], [2.867, 2.865, 5.476], [10.083, 4.404, 7.81], [9.795, 4.608, 6.199], [2.537, 8.238, 8.559], [9.473, 2.483, 12.308], [1.362, 2.436, 5.965], [0.864, 9.432, 9.993], [6.037, 3.006, 12.843], [9.0, 10.304, 5.631], [7.726, 7.997, 11.841], [5.268, 10.115, 8.734], [1.043, 3.939, 8.386], [8.203, 4.44, 5.847], [8.54, 9.363, 9.629], [5.481, 5.316, 11.715], [0.566, 0.364, 12.207], [3.486, 9.71, 10.821], [4.459, 1.349, 6.851], [1.946, 3.068, 12.531], [0.972, 0.906, 5.575], [5.085, 7.747, 10.263], [0.024, 10.211, 6.153], [1.418, 3.624, 9.953], [4.045, 9.175, 6.622], [5.426, 3.685, 11.487], [6.815, 3.069, 7.63], [0.403, 8.743, 5.632], [2.076, 5.134, 7.992], [9.358, 0.05, 8.843], [3.682, 5.298, 8.213], [0.218, 3.483, 5.438], [10.279, 6.094, 5.749], [7.656, 1.917, 5.512], [4.524, 6.382, 10.914], [1.756, 8.832, 12.32], [8.757, 4.331, 16.302], [3.986, 3.108, 11.047], [0.621, 7.326, 6.372], [3.9, 5.436, 9.775], [10.29, 6.29, 17.191], [4.927, 9.388, 10.172], [8.455, 10.583, 11.937], [2.228, 7.192, 6.161], [1.881, 10.18, 11.068], [4.264, 2.882, 6.322], [7.805, 0.562, 6.376], [8.265, 0.832, 7.922], [0.236, 6.429, 14.302], [6.416, 3.268, 10.243], [6.766, 5.575, 8.781], [6.435, 10.212, 6.372], [4.238, 3.925, 7.58], [1.798, 7.232, 11.858], [4.31, 6.599, 7.46], [1.204, 6.952, 10.382], [3.308, 7.849, 7.17], [2.372, 2.779, 11.011], [1.087, 8.023, 9.183], [9.802, 1.157, 9.959], [7.058, 3.302, 6.06], [7.725, 9.404, 11.071], [3.329, 6.746, 11.972], [5.545, 3.432, 5.443], [0.199, 7.421, 7.956], [3.889, 8.211, 15.519], [9.562, 8.175, 19.689], [6.088, 3.324, 15.618], [4.112, 4.421, 21.895], [0.23, 4.423, 23.37], [4.762, 9.982, 15.313], [4.81, 9.643, 18.926], [5.528, 6.176, 21.412], [2.998, 6.17, 21.607], [2.672, 0.919, 23.418], [2.227, 10.218, 15.513], [6.776, 2.67, 22.996], [10.171, 6.208, 19.156], [8.249, 6.171, 21.608], [6.777, 9.669, 22.996], [5.316, 10.323, 17.113], [1.673, 2.68, 15.76], [7.998, 6.28, 18.557], [7.921, 7.919, 23.419], [5.481, 4.424, 23.367], [5.525, 2.673, 21.41], [2.972, 5.952, 18.83], [1.527, 9.668, 22.997], [6.52, 9.464, 14.559], [9.554, 4.338, 19.797], [1.526, 6.169, 22.998], [4.113, 7.921, 21.897], [9.228, 9.056, 14.026], [3.914, 2.936, 17.515], [1.526, 2.67, 22.996], [0.231, 0.923, 23.369], [10.032, 2.502, 17.382], [9.364, 4.42, 21.896], [9.363, 7.922, 21.896], [0.23, 7.925, 23.372], [0.276, 2.674, 21.412], [4.779, 1.427, 14.542], [3.005, 9.323, 18.128], [2.075, 8.296, 16.582], [8.291, 10.246, 15.281], [2.999, 9.67, 21.608], [8.184, 0.624, 17.186], [0.067, 2.522, 19.321], [7.922, 0.919, 23.418], [1.352, 4.628, 18.646], [7.77, 2.688, 16.748], [4.171, 4.508, 19.82], [2.671, 7.917, 23.42], [2.998, 2.672, 21.606], [6.722, 8.72, 18.977], [8.248, 9.671, 21.607], [1.008, 0.997, 16.656], [2.672, 4.42, 23.421], [2.756, 6.438, 16.953], [9.362, 0.921, 21.894], [4.397, 0.914, 19.743], [4.947, 2.783, 19.086], [7.545, 1.612, 14.729], [4.112, 0.921, 21.895], [5.48, 0.925, 23.368], [0.278, 6.175, 21.413], [8.249, 2.672, 21.606], [5.48, 7.924, 23.371], [8.574, 9.469, 18.338], [0.277, 9.674, 21.412], [10.217, 0.759, 15.054], [9.134, 6.492, 14.472], [6.777, 6.169, 22.997], [5.527, 9.674, 21.413], [4.332, 7.754, 19.776], [6.767, 2.943, 18.397], [7.922, 4.419, 23.42], [6.254, 6.722, 19.362], [4.714, 6.298, 15.844], [6.183, 9.935, 11.035], [0.382, 4.392, 16.726], [7.649, 7.683, 13.74], [0.665, 4.965, 14.839], [0.949, 7.763, 14.96], [8.36, 8.583, 16.628], [5.155, 6.103, 17.918], [6.619, 6.666, 15.269], [0.329, 9.568, 17.451], [1.512, 1.29, 18.665], [3.872, 4.854, 14.953], [1.527, 7.308, 19.2], [9.541, 0.814, 19.725], [0.609, 9.652, 13.925], [3.725, 3.112, 15.581], [8.259, 6.332, 16.423], [0.37, 2.96, 13.79], [0.744, 6.443, 12.778], [1.203, 9.584, 19.447]]}, "run_times": ["melt and quench of 2 cells with the learned potential PET-MAD, 64 runs (164 atoms): 3,015 to 5,520 s each on 4 vCPUs (AMD EPYC, Intel Xeon).", "r²SCAN relaxation, 128 runs (164 atoms): 101 to 997 s each on 16 vCPUs (AMD EPYC, Intel Xeon).", "HSE06 single point, 4 runs (164 atoms): 421 to 898 s each on 16 vCPUs (AMD EPYC, Intel Xeon)."]}